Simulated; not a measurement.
{"step": "Ni(dmap)* → Ni* + dmap*", "abbreviations": {"dmap": "1-dimethylamino-2-propoxide, C5H12NO"}, "face": "δ-Ni₂Si(100)", "about": "Part of a network of reactions for the thermal atomic layer deposition of Ni2Si on itself. The slab was cut from the crystal at rev-vdW-DF2's lattice (a = 5.016, b = 3.715, c = 7.040 Å), and is 6.9 Å thick, with its lowest 44% of atoms held and Ni outermost. In rev-vdW-DF2 it had the lowest surface energy, by only 1 to 3%, of 57 endings of 9 low-index faces that aren't polar, each in its smallest cell, at chemical potentials midway between those of the film's equilibria with its two neighbouring solids. In rev-vdW-DF2's tests of this slab with Cl, CO and an adatom, a finer k-mesh than the energies' moved an energy of adsorption by up to 0.007 eV (0.5%), a wider cell (where the site was the same) by 0.009 eV (0.7%), and more held layers by 0.07 eV (5.0%), where the percentages are of those energies' mean size. The film is taken to be this form of the crystal, though it may grow in another, or be amorphous.", "method": "Plane-wave PAW DFT in our DFT code. rev-vdW-DF2 made the structures and vibrations, from starts that learned potentials proposed, and r²SCAN+rVV10, optB88-vdW and RPBE are single points on those structures. optB88-vdW is close kin to rev-vdW-DF2, so their agreement shows little, and RPBE has no dispersion, so it binds large fragments too weakly. A star marks what is adsorbed. Each fragment is alone in its cell on a clean face, where a film that grows is crowded and rough. Energies are electronic, with no zero-point energy unless they say so. The slab is Ni48Si24, with its lowest 32 atoms held, in a cell of 1.05 nm² by 25 Å, with a dipole correction. Its k-mesh is 2×2 shifted for structures and 3×3 for energies, which are extrapolated from a Gaussian smearing of 0.2 eV. Each energy had a search for lower electronic states. rev-vdW-DF2's also tested for a magnet, and the other methods have spin only where it found one. Wavenumbers are with the slab held still, so by the reduced mass the stretch of a bond to one of its atoms is too low, by up to about half where that atom is much the lighter. Reactants and products are each at their lowest found, and apart, from runs that aren't among those timed here. Atoms count as bonded within 1.22 times the sum of their covalent radii plus 0.1 Å, and hollows of different stacking aren't told apart.", "search": "The learned potential PET-MAD began 32 scans, and refined the lowest, which it also tried at 24 other places. Another learned potential climbed from 32 copies of the lowest tops. DFT tried 1 of the lowest paths, and a lower one may exist. Moves between sites and conformers are taken to be faster than the step. One calculator jumped between all these structures, which is the likely cause of any warning on its trajectory's energy.", "known_errors": ["Against 15 barriers of small molecules on Ru, Rh, Ir and NiAl, derived from measurements (three are those of functionals that match molecular beams, one of them RPBE), the mean absolute error was 0.41 eV (46% of the mean size) in rev-vdW-DF2, 0.50 (55%) in r²SCAN+rVV10, 0.35 (39%) in optB88-vdW and 0.16 (18%) in RPBE. On average rev-vdW-DF2 put the 7 from the gas 0.56 eV (77%) too low, the 5 splittings on the surface 0.29 eV (31%) too low and the 3 recombinations 0.28 eV (22%) too high. In rev-vdW-DF2, 29 differences between them of over 0.2 eV (0.87 on average) were 58% off, and 86% had the right sign. So rev-vdW-DF2 missed our pass mark (0.2 eV and 25%, with differences under 50% off and 85% right in sign). RPBE met it. Trends between faces are barely tested. No measured case had a halogen, a precursor or a large ligand, or was on Mo or a silicide.", "In all 26 whole reactions that were checked against tabulated enthalpies (of metal halides, carbonyls and RuO₄), all four methods put the way from the gaseous precursor to the film too far uphill, by a mean 1.6 to 1.9 eV a molecule (47% to 57% of the mean size). Their spread doesn't show this error, and how it's shared among the steps is unknown.", "A random 162 steps were searched again on PET-MAD alone, about three times as hard and from another seed. In rev-vdW-DF2 its top was over 0.1 eV lower (about 14% of a typical barrier) in 24, and that much higher in 11. Only 10 of the lower ones were converged saddles that lead to the products, and those were at most 0.5 eV lower.", "As a test of the program alone, VASP made r²SCAN+rVV10 single points on the same structures for 1099 steps of smaller fragments without spin. Its barriers differed from our DFT code's by a mean 0.004 eV (0.6% of their mean size), and by at most 0.03."], "outcome": "The top is a saddle that was converged on DFT's forces, with a negative curvature along its mode. DFT relaxations from its two sides gave the structures before and after it. Those could stop at 0.05 eV/Å, so either may be a shelf and no true minimum.", "top_above_the_reactants_eV": {"r²SCAN+rVV10": 1.31, "optB88-vdW": 1.34, "RPBE": 1.25}, "reaction_energy_eV": {"rev-vdW-DF2": -0.1, "r²SCAN+rVV10": -0.13, "optB88-vdW": -0.06, "RPBE": 0.06, "range": "0.19 eV, of values near zero (0.07 eV without RPBE)", "signs": "differ, but only by RPBE's"}, "rates": {"about": "By transition-state theory, at kT/h over the highest in free energy of the top and the two sides, with no tunnelling, diffusion or count of equivalent paths. Where two fragments meet, a constant is per site, and is to be multiplied by both coverages. The adsorbate's atoms vibrate harmonically on a rigid slab, with imaginary modes and those under 50 cm⁻¹ raised to that, which understates the entropy of what is loosely bound.", "°C": [200, 300, 400], "forward": {"rev-vdW-DF2_zero_point_change_to_the_top_eV": -0.09, "rev-vdW-DF2_prefactor_over_the_top_at_300_°C_per_s": "2.2e+13", "log10_rate_constant_per_s": {"rev-vdW-DF2": [0.4, 2.7, 4.4], "r²SCAN+rVV10": [0.3, 2.6, 4.3], "optB88-vdW": [0.0, 2.4, 4.0], "RPBE": [0.8, 3.1, 4.7], "range": [0.8, 0.7, 0.7], "range_without_RPBE": [0.4, 0.3, 0.4]}}, "backward": {"rev-vdW-DF2_zero_point_change_to_the_top_eV": -0.08, "rev-vdW-DF2_prefactor_over_the_top_at_300_°C_per_s": "4.2e+13", "log10_rate_constant_per_s": {"rev-vdW-DF2": [-0.5, 2.1, 3.8], "r²SCAN+rVV10": [-0.9, 1.7, 3.5], "optB88-vdW": [-0.4, 2.1, 3.9], "RPBE": [1.7, 3.8, 5.3], "range": [2.6, 2.1, 1.8], "range_without_RPBE": [0.5, 0.4, 0.4]}}}, "in_rev-vdW-DF2": {"apart": {"Ni(dmap)*": "Ni to 3 Ni and 3 Si; O to 1 Ni and 1 Si", "Ni*": "Ni to 4 Ni and 3 Si", "dmap*": "O to 1 Ni and 1 Si; N to 1 Ni"}, "along_the_path": {"before": {"eV_against_the_top_on_the_structures_mesh": -0.35, "parting_Ni1–N12_Å": 2.07, "bonded": "Ni to 4 Ni and 2 Si; O to 2 Ni"}, "top": {"eV_against_the_top_on_the_structures_mesh": 0.0, "parting_Ni1–N12_Å": 2.77, "bonded": "Ni to 4 Ni and 2 Si; O to 2 Ni"}, "after": {"eV_against_the_top_on_the_structures_mesh": -0.56, "parting_Ni1–N12_Å": 4.08, "bonded": "Ni to 4 Ni and 3 Si; O to 2 Ni; N to 1 Ni"}}, "at_the_top": {"bonds_to_the_slab_Å": {"Ni1–Si(s)": [2.3, 2.3], "Ni1–Ni(s)": [2.39, 2.53, 2.57, 2.62], "O8–Ni(s)": [1.96, 2.03]}, "own_bonds_Å": {"C2–C6": 1.53, "C6–O8": 1.43, "C6–C9": 1.53, "C9–N12": 1.47, "N12–C13": 1.46, "N12–C17": 1.46}, "bader_charge_e": -0.52, "bader_charges_e": {"Ni1": -0.01, "C2": 0.01, "C6": 0.52, "O8": -1.04, "C9": 0.31, "N12": -0.95, "C13": 0.32, "C17": 0.29}, "work_function_eV": {"clean": 4.95, "with_it": 3.98}, "d_band_centre_of_the_bonded_atoms_when_clean_eV": -1.59, "largest_move_of_a_slab_atom_Å": 0.49, "wavenumbers_cm-1": "102i 50 61 86 98 112 144 174 177 199 212 214 253 275 285 348 365 384 457 493 552 807 836 894 913 1007 1024 1049 1066 1076 1110 1129 1178 1238 1256 1292 1308 1344 1356 1383 1402 1404 1420 1428 1433 1438 1439 1451 2795 2805 2830 2834 2867 2924 2929 2971 2987 2999 3010 3011", "structure_Å": "Ni1 0.00 0.00 0.37; C2 5.19 -1.80 3.17; H3 5.01 -2.02 4.24; H4 6.24 -1.49 3.05; H5 5.03 -2.73 2.59; C6 4.28 -0.69 2.67; H7 4.43 0.20 3.31; O8 4.66 -0.31 1.35; C9 2.81 -1.14 2.79; H10 2.65 -2.01 2.13; H11 2.68 -1.50 3.84; N12 1.77 -0.14 2.50; C13 1.98 1.15 3.13; H14 1.14 1.81 2.88; H15 2.90 1.63 2.74; H16 2.06 1.07 4.23; C17 0.47 -0.69 2.87; H18 -0.34 0.00 2.54; H19 0.36 -0.81 3.97; H20 0.33 -1.68 2.41; Ni(s) -0.27 -0.24 -1.99; Ni(s) 1.43 1.48 -1.25; Si(s) 1.92 -0.70 -0.69; Si(s) -0.79 1.96 -0.53; Ni(s) 0.22 -2.29 -0.69; Ni(s) -2.33 0.24 -0.68; Ni(s) 5.88 -1.40 0.13; Ni(s) 3.62 0.77 0.09"}}, "run_times": ["a search for a fragment's poses with the learned potential PET-MAD (92 atoms): 797 s on 16 vCPUs (AMD EPYC).", "a search for a step's saddles with the learned potential PET-MAD (92 atoms): 2,194 s on 16 vCPUs (Intel Xeon).", "rev-vdW-DF2 search for a saddle and its ends in our DFT code, with the learned potential PET-MAD choosing the steps, 2 runs (92 atoms): 608 to 646 s each on 16 vCPUs (AMD EPYC, Intel Xeon).", "rev-vdW-DF2 relaxation of a slab in our DFT code (72 atoms): 23 s on 16 vCPUs (AMD EPYC).", "rev-vdW-DF2 single point on a slab in our DFT code, with a search for lower electronic states, 3 runs (72 to 92 atoms): 17 to 542 s each on 16 vCPUs (AMD EPYC).", "r²SCAN+rVV10 single point on a slab in our DFT code, with a search for lower electronic states, 2 runs (72 to 92 atoms): 100 to 120 s each on 16 vCPUs (AMD EPYC).", "optB88-vdW single point on a slab in our DFT code, with a search for lower electronic states, 2 runs (72 to 92 atoms): 37 to 62 s each on 16 vCPUs (AMD EPYC).", "RPBE single point on a slab in our DFT code, with a search for lower electronic states, 2 runs (72 to 92 atoms): 30 to 43 s each on 16 vCPUs (AMD EPYC).", "searches for saddles and their ends with a learned potential, and not DFT (92 atoms): 25 s on one shared H100.", "rev-vdW-DF2 force constants of an adsorbate by finite differences in our DFT code, 4 runs (92 atoms): 535 to 3,051 s each on 16 vCPUs (AMD EPYC, Intel Xeon)."]}